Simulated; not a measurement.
{"formula": "Mg14NiCrO16", "space_group": "P4/mmm", "property": "magnetocrystalline anisotropy and orbital moments", "method": {"name": "r²SCAN with spin–orbit coupling, by second variation with a local stand-in for r²SCAN's exchange–correlation kernel in the spins' response", "program": "dft", "known_error": "On 20 ferromagnetic metals in our tests, given their measured structures and orders, it had the measured easy direction for 15 and the anisotropy constant within a factor of two for 10, but another order can reverse its sign."}, "notes": ["These values belong to the calculated collinear order, which may well not be the real one, and another order would have others.", "The finest k-mesh has 1,800 points, with 166 empty bands and a smearing of 0.1 eV.", "An element's sites are numbered as they come in the structure.", "The remaining notes are on the crystal's structure and ground state.", "r²SCAN+U can choose the wrong magnetic order, or give one to a crystal that really has none."], "caution": "The crystal's structure or ground state is in some doubt; see the notes after the results.", "structure": {"cell": {"a": 8.388, "c": 4.256}, "sites": [["Mg", "2e", 0, 0.5, 0.5], ["Mg", "4k", 0.2473, 0.2473, 0.5], ["Mg", "4l", 0.2473, 0, 0], ["Mg", "4n", 0.2493, 0.5, 0], ["Ni", "1b", 0, 0, 0.5], ["Cr", "1d", 0.5, 0.5, 0.5], ["O", "1a", 0, 0, 0], ["O", "1c", 0.5, 0.5, 0], ["O", "2f", 0, 0.5, 0], ["O", "4j", 0.2503, 0.2503, 0], ["O", "4m", 0.2552, 0, 0.5], ["O", "4o", 0.2517, 0.5, 0.5]], "relaxed_in": "r²SCAN+U (U = 2.4 eV on Ni and 1 eV on Cr)", "starting_structure": "a calculated one from the Materials Project"}, "values": {"anisotropy_constant_MJ_per_m3": null}, "ground_state": {"method": "r²SCAN+U", "program": "dft", "energy_above_hull_meV_per_atom": 61, "magnetic_order": "ferromagnetic", "kind_of_order_is_decided_in_this_method": false}, "notes_on_the_results": {"notes": ["None of the figures below is given as a value, since it is an oxide or a halide that comes out as a metal, which is often false and then spoils the anisotropy.", "Spin–orbit coupling is added to the collinear state by second variation. In r²SCAN the spin moments within atomic spheres are Ni 1.39, Cr 2.94, O1 0.06, O2 0.05, O5 0.04 μB. This calculation leaves out the U, so its moments and gap differ from the ground state's. The net spin moment gives μ₀M = 0.20 T. The magnetic atoms are taken to be those of Ni and Cr.", "The easy axis comes out as c. Spins at right angles to it, along a, cost 0.045 meV per magnetic atom more, so K = 0.048 MJ/m³, to within about 0.008 from the k-points and their smearing.", "Orbital moments within atomic spheres, in second variation, with the spins along c and then along a, and positive where parallel to the atom's spin: Ni 0.083 and 0.070; Cr −0.029 and −0.018 μB.", "The remaining notes are on the crystal's structure and ground state.", "The lowest calculated mixture of competing phases rests on the fitted energy of Ni, with which that metal's compounds are usually off by 0.1 eV for each of its atoms, and seldom by over 0.3. Alloys and other metal-rich compounds of Ni are left out in r²SCAN+U, and one of them might lower the mixture.", "The magnetic order is undecided, since the lowest states are too close to rank with confidence.", "The ground state's Fermi level lies about 1.6 eV above a gap of about 1.0 eV, with 1 electron between them for every 32 atoms.", "The crystal comes out as a metal with its U, which suits insulators: a U favours moments, and an order of charges or orbitals that would open a gap can be missed."]}, "run_times": {"this_property": ["r²SCAN single point with force-theorem magnetic anisotropy, 2 runs (32 atoms, 225 k-points, spin-polarised): 2.2 min and 3.5 min (1,800-point k-mesh for the non-self-consistent bands) on 16 vCPUs.", "pymatgen, Ewald sums of magnetic dipoles: 1 s on 4 vCPUs (AMD EPYC).", "Together these used 92 vCPU-minutes."]}}